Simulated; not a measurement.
{"formula": "WO2", "space_group": "P2_1/c", "property": "an error bar on a formation energy", "method": {"name": "BEEF-vdW's ensemble, starting from the crystal as relaxed in r²SCAN+U (U = 3 eV on W)", "program": "VASP 6.6.1", "settings": {"compare": "elements"}, "run_in": "BEEF-vdW", "as_run": ["Energies in BEEF-vdW, by VASP. Each spread is one standard deviation over its ensemble of functionals, with the structures and densities held.", "The crystal was relaxed again in BEEF-vdW, from its ground state's magnetic order, and its volume stayed as it was and it lost its moments."], "by_quantity": ["formation energy: BEEF-vdW, with its ensemble's spread"], "in_general": "The crystal, its elements and competing phases are relaxed in BEEF-vdW, which has an ensemble of variants (Wellendorff et al., 2012). All variants are GGAs with the same dispersion, so their spread misses shared errors. Of our 124 nonmagnetic compounds, 65% had a measured enthalpy within one spread. BEEF-vdW's formation enthalpies averaged 0.18 eV per atom too shallow for insulators, 0.12 for carbides, nitrides and borides, and about right for intermetallics. VASP gives the energies, their parts, forces and stresses, and ASE makes the ensemble's members from the parts. Our own scripts step the structures to their minima, take differences between phases, and work out the members' spread and shares."}, "notes": ["Energies in BEEF-vdW, by VASP. Each spread is one standard deviation over its ensemble of functionals, with the structures and densities held.", "It wasn't set against any competing phase.", "BEEF-vdW is run without the Hubbard U that the ground state had on W, so a partly filled shell's gap may shrink or close.", "All the ensemble's functionals are GGAs, so its spread leaves out what a U or exact exchange would do to d or f electrons with moments. Our 124 test compounds had no moments."], "structure": {"cell": {"a": 5.622, "b": 4.896, "c": 5.686, "beta": 118.9}, "sites": [["W", "4e", 0.236, 0.0082, 0.2211], ["O", "4e", 0.1076, 0.7167, 0.3765], ["O", "4e", 0.3938, 0.1987, 0.5923]], "relaxed_in": "r²SCAN+U (U = 3 eV on W)", "starting_structure": "a guess that was made from an entry of the Crystallography Open Database, and that a learned potential may have relaxed"}, "values": {"formation_energy_in_BEEF-vdW_in_eV_per_atom": -1.87, "spread_of_the_formation_energy_over_BEEF-vdW's_ensemble_in_eV_per_atom": 0.303}, "notes_on_the_results": {"notes": ["The crystal was relaxed again in BEEF-vdW, from its ground state's magnetic order, and its volume stayed as it was and it lost its moments.", "Formation energy: −1.870 eV per atom, with a spread of 0.303, from bcc W (space group Im-3m) and O₂ molecules."], "on_the_method": {"uncertainty_of_the_calculation": {"formation energy": "0.3 eV per atom"}}}, "run_times": {"this_calculation": ["VASP, BEEF-vdW single point, 4 runs (24 atoms): from 2.0 min (18 k-points, spin-polarised, light settings) to 11 min (160 k-points, spin-polarised) on 32 vCPUs, summing to 26 min.", "The learned potential PET-OMat, finite-difference Hessian to precondition DFT's relaxation, 2 runs (24 atoms): 11 to 12 s each on 4 vCPUs.", "VASP, BEEF-vdW relaxation, 2 runs (24 atoms): 18 min (160 k-points, 3 steps) and 23 min (72 k-points, 6 steps) on 32 vCPUs (AMD EPYC).", "VASP, BEEF-vdW single point with its error ensemble (24 atoms, 160 k-points): 5.9 min on 32 vCPUs (AMD EPYC).", "VASP, BEEF-vdW single point with its error ensemble, 2 runs: 21 s (1 atom, 19×19×19 k-mesh) and 4.4 min (2 atoms, 1 k-point, spin-polarised) on 16 vCPUs (AMD EPYC).", "Together these used 40 vCPU-hours."]}}